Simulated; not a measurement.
{"step": "CHNH2* → CHNH* + H*", "face": "θ-CuAl₂(101)", "about": "Part of a network of reactions for the thermal atomic layer deposition of CuAl2 on itself. The slab was cut from the crystal at rev-vdW-DF2's lattice (a = 6.044, c = 4.870 Å), and is 6.3 Å thick, with its lowest 42% of atoms held and Al and Cu outermost. In rev-vdW-DF2 its surface energy is 20% above that of the lowest face that was tried, (001), at chemical potentials midway between those of the film's equilibria with its two neighbouring solids. In rev-vdW-DF2's tests of this slab with Cl, CO and an adatom, a finer k-mesh than the energies' moved an energy of adsorption by up to 0.03 eV (2.5%), a wider cell (where the site was the same) by 0.01 eV (1.1%), and more held layers by 0.11 eV (10.4%), where the percentages are of those energies' mean size. By rev-vdW-DF2's static energies this ending would take up more Al even at the film's Al-poor limit, so a lone fragment here binds to a face that would probably be partly covered. The film is taken to be this form of the crystal, though it may grow in another, or be amorphous.", "method": "Plane-wave PAW DFT in our DFT code. rev-vdW-DF2 made the structures and vibrations, from starts that learned potentials proposed, and r²SCAN+rVV10, optB88-vdW and RPBE are single points on those structures. optB88-vdW is close kin to rev-vdW-DF2, so their agreement shows little, and RPBE has no dispersion, so it binds large fragments too weakly. A star marks what is adsorbed. Each fragment is alone in its cell on a clean face, where a film that grows is crowded and rough. Energies are electronic, with no zero-point energy unless they say so. The slab is Al48Cu24, with its lowest 30 atoms held, in a cell of 1.41 nm² by 22.5 Å, with a dipole correction. Its k-mesh is 2×2 shifted for structures and 3×3 shifted for energies, which are extrapolated from a Gaussian smearing of 0.2 eV. Each energy had a search for lower electronic states. rev-vdW-DF2's also tested for a magnet, and the other methods have spin only where it found one. Wavenumbers are with the slab held still, so by the reduced mass the stretch of a bond to one of its atoms is too low, by up to about half where that atom is much the lighter. Reactants and products are each at their lowest found, and apart, from runs that aren't among those timed here. Atoms count as bonded within 1.22 times the sum of their covalent radii plus 0.1 Å, and hollows of different stacking aren't told apart.", "search": "The learned potential PET-MAD began 18 scans and 40 guesses with the bonds half made, and refined the lowest, which it also tried at 24 other places. Another learned potential climbed from 32 copies of the lowest tops. DFT tried 3 of the lowest paths, and a lower one may exist. Moves between sites and conformers are taken to be faster than the step. One calculator jumped between all these structures, which is the likely cause of any warning on its trajectory's energy.", "known_errors": ["Against 15 barriers of small molecules on Ru, Rh, Ir and NiAl, derived from measurements (three are those of functionals that match molecular beams, one of them RPBE), the mean absolute error was 0.41 eV (46% of the mean size) in rev-vdW-DF2, 0.50 (55%) in r²SCAN+rVV10, 0.35 (39%) in optB88-vdW and 0.16 (18%) in RPBE. On average rev-vdW-DF2 put the 7 from the gas 0.56 eV (77%) too low, the 5 splittings on the surface 0.29 eV (31%) too low and the 3 recombinations 0.28 eV (22%) too high. In rev-vdW-DF2, 29 differences between them of over 0.2 eV (0.87 on average) were 58% off, and 86% had the right sign. So rev-vdW-DF2 missed our pass mark (0.2 eV and 25%, with differences under 50% off and 85% right in sign). RPBE met it. Trends between faces are barely tested. No measured case had a halogen, a precursor or a large ligand, or was on Mo or a silicide.", "A random 162 steps were searched again on PET-MAD alone, about three times as hard and from another seed. In rev-vdW-DF2 its top was over 0.1 eV lower (about 14% of a typical barrier) in 24, and that much higher in 11. Only 10 of the lower ones were converged saddles that lead to the products, and those were at most 0.5 eV lower.", "As a test of the program alone, VASP made r²SCAN+rVV10 single points on the same structures for 1099 steps of smaller fragments without spin. Its barriers differed from our DFT code's by a mean 0.004 eV (0.6% of their mean size), and by at most 0.03."], "outcome": "The top is a saddle that was converged on DFT's forces, with a negative curvature along its mode. DFT relaxations from its two sides gave the structures before and after it. Those could stop at 0.05 eV/Å, so either may be a shelf and no true minimum.", "top_above_the_reactants_eV": {"rev-vdW-DF2": 1.02, "r²SCAN+rVV10": 1.06, "optB88-vdW": 1.06, "RPBE": 1.09, "range": "0.07 eV, 7% of their mean size (0.04 eV without RPBE)"}, "reaction_energy_eV": {"rev-vdW-DF2": -0.18, "r²SCAN+rVV10": -0.37, "optB88-vdW": -0.2, "RPBE": -0.15, "range": "0.22 eV, 98% of their mean size (0.19 eV without RPBE)", "signs": "agree"}, "rates": {"about": "By transition-state theory, at kT/h over the highest in free energy of the top and the two sides, with no tunnelling, diffusion or count of equivalent paths. Where two fragments meet, a constant is per site, and is to be multiplied by both coverages. The adsorbate's atoms vibrate harmonically on a rigid slab, with imaginary modes and those under 50 cm⁻¹ raised to that, which understates the entropy of what is loosely bound.", "°C": [200, 300, 400], "forward": {"rev-vdW-DF2_zero_point_change_to_the_top_eV": -0.22, "rev-vdW-DF2_prefactor_over_the_top_at_300_°C_per_s": "1.1e+13", "log10_rate_constant_per_s": {"rev-vdW-DF2": [4.4, 6.0, 7.1], "r²SCAN+rVV10": [4.1, 5.7, 6.9], "optB88-vdW": [4.0, 5.6, 6.8], "RPBE": [3.7, 5.4, 6.6], "range": [0.7, 0.6, 0.5], "range_without_RPBE": [0.4, 0.4, 0.3]}}, "backward": {"rev-vdW-DF2_zero_point_change_to_the_top_eV": -0.06, "rev-vdW-DF2_prefactor_over_the_top_at_300_°C_per_s": "6.6e+12", "log10_rate_constant_per_s": {"rev-vdW-DF2": [0.6, 2.8, 4.3], "r²SCAN+rVV10": [-1.7, 0.9, 2.7], "optB88-vdW": [0.0, 2.3, 3.9], "RPBE": [0.3, 2.5, 4.1], "range": [2.3, 1.9, 1.6], "range_without_RPBE": [2.3, 1.9, 1.6]}}}, "in_rev-vdW-DF2": {"apart": {"CHNH2*": "C to 1 Al and 1 Cu; N to 1 Al", "CHNH*": "C to 1 Al and 1 Cu; N to 1 Al and 1 Cu", "H*": "H to 1 Al and 1 Cu"}, "along_the_path": {"before": {"eV_against_the_top_on_the_structures_mesh": -0.99, "parting_N3–H5_Å": 1.03, "bonded": "C to 1 Al and 1 Cu; N to 1 Al"}, "top": {"eV_against_the_top_on_the_structures_mesh": 0.0, "parting_N3–H5_Å": 1.48, "bonded": "C to 1 Al and 1 Cu; N to 1 Al; H to 1 Cu"}, "after": {"eV_against_the_top_on_the_structures_mesh": -1.15, "parting_N3–H5_Å": 3.82, "bonded": "C to 1 Al and 1 Cu; N to 1 Al and 1 Cu; H to 1 Al and 1 Cu"}}, "at_the_top": {"bonds_to_the_slab_Å": {"C1–Al(s)": [1.99], "C1–Cu(s)": [2.15], "N3–Al(s)": [1.95], "H5–Cu(s)": [1.77]}, "own_bonds_Å": {"C1–H2": 1.1, "C1–N3": 1.4, "N3–H4": 1.03}, "bader_charge_e": -1.26, "bader_charges_e": {"C1": -0.42, "H2": 0.03, "N3": -1.25, "H4": 0.37, "H5": 0.01}, "work_function_eV": {"clean": 4.6, "with_it": 4.34}, "d_band_centre_of_the_bonded_atoms_when_clean_eV": -3.3, "largest_move_of_a_slab_atom_Å": 0.24, "wavenumbers_cm-1": "1223i 202 275 290 408 524 578 740 953 972 1098 1151 1301 2988 3318", "structure_Å": "C1 0.00 0.00 1.25; H2 -0.32 -0.13 2.29; N3 1.37 0.27 1.09; H4 1.95 0.04 1.91; H5 1.92 1.62 0.84; Cu(s) -0.09 -1.61 -0.18; Al(s) -1.25 0.77 -0.08; Al(s) 2.12 0.09 -0.70; Cu(s) 3.08 2.44 -0.22"}}, "run_times": ["a search for a fragment's poses with the learned potential PET-MAD (77 atoms): 138 s on 16 vCPUs (AMD EPYC).", "a search for a step's saddles with the learned potential PET-MAD (77 atoms): 807 s on 16 vCPUs (AMD EPYC).", "rev-vdW-DF2 search for a saddle and its ends in our DFT code, with the learned potential PET-MAD choosing the steps (77 atoms): 1,296 s on 16 vCPUs (Intel Xeon).", "rev-vdW-DF2 relaxation of a slab in our DFT code (72 atoms): 53 s on 16 vCPUs (Intel Xeon).", "rev-vdW-DF2 single point on a slab in our DFT code, with a search for lower electronic states, 3 runs (72 to 77 atoms): 18 to 278 s each on 16 vCPUs (AMD EPYC, Intel Xeon).", "r²SCAN+rVV10 single point on a slab in our DFT code, with a search for lower electronic states, 2 runs (72 to 77 atoms): 152 to 261 s each on 16 vCPUs (Intel Xeon).", "optB88-vdW single point on a slab in our DFT code, with a search for lower electronic states, 2 runs (72 to 77 atoms): 28 to 67 s each on 16 vCPUs (AMD EPYC, Intel Xeon).", "RPBE single point on a slab in our DFT code, with a search for lower electronic states, 2 runs (72 to 77 atoms): 21 to 51 s each on 16 vCPUs (AMD EPYC, Intel Xeon).", "searches for saddles and their ends with a learned potential, and not DFT (77 atoms): 17 s on one shared H100.", "rev-vdW-DF2 force constants of an adsorbate by finite differences in our DFT code (77 atoms): 406 s on 16 vCPUs (AMD EPYC)."]}